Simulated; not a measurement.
{"formula": "ZnIn2Te3S", "space_group": "P1", "property": "lattice thermal conductivity", "of": {"temperature_K": 300}, "method": {"name": "the phonons' Boltzmann equation with three-phonon, four-phonon and isotope scattering, and wave-like tunnelling between branches, on forces from r²SCAN+rVV10", "program": "The DFT code, phono3py 4.13 and FourPhonon 1.3, with our own scripts for the force constants", "known_error": "In our test of r²SCAN near 300 K on 44 crystals that are bonded in three dimensions, it lay typically 13% above single crystals' measured values and 50% above polycrystals', and one in ten was off by a factor of 2."}, "notes": ["Te and S are ordered here on sites with like surroundings, over which a real sample may mix them at random. The conductivity is the ordered model's. Scattering by disorder is left out, so the disordered alloy's may be several times lower, above all where it mixes unlike masses.", "The conductivity is a mean over directions, for the perfect lattice as it is at 0 K, whether or not that survives to this temperature.", "The force constants were fitted to the forces in 296 randomly displaced supercells, with Born charges found by perturbation theory with r²SCAN.", "The strongest bonds set the cubic forces' share, which says little of a loosely held atom.", "The carriers' medians are weighted by the heat that each mode carries, and that of the free path needn't be the product of the other two. These medians follow whichever modes still carry the heat, so more scattering can raise them.", "Branches are counted from the lowest at each wavevector.", "The phonons' mesh has 1,521 wavevectors, and a listed mode's share of the heat is that of all its equivalent wavevectors together. The modes nearest Γ also stand for the longer waves that the mesh misses, so their shares, and those of the lowest frequencies, depend on the mesh.", "Tunnelling between branches is in the conductivity, and is left out of the shares of the heat and of the medians.", "The grains' walls are taken to scatter every phonon. The values by axis within one grain include tunnelling.", "An element's sites are numbered in the order in which the structure lists them.", "Wavevectors q are in the reciprocal axes of the conventional cell.", "The values leave out spin–orbit coupling.", "The remaining notes are on the crystal's structure and ground state.", "The gap in r²SCAN+rVV10 is typically 20 to 30% too narrow, by our tests.", "With spin–orbit coupling a gap in r²SCAN+rVV10 is usually too narrow, so it needn't be nearer the real one than the gap without."], "structure": {"cell": {"a": 5.999, "b": 6.02, "c": 7.331, "alpha": 65.91, "beta": 65.92, "gamma": 89.04}, "sites": [["Zn", "1a", 0, 0, 0], ["In", "1a", 0.5282, 0.4681, 0.0057], ["In", "1a", 0.7731, 0.2366, 0.5255], ["Te", "1a", 0.1465, 0.055, 0.2764], ["Te", "1a", 0.3651, 0.8526, 0.7408], ["Te", "1a", 0.611, 0.6349, 0.2794], ["S", "1a", 0.9005, 0.3481, 0.7685]], "relaxed_in": "r²SCAN+rVV10", "starting_structure": "a calculated one from the Open Quantum Materials Database"}, "values": {"conductivity_W_per_m_K": 4.2, "conductivity_by_axis_W_per_m_K": {"a": 4.0, "b": 4.3, "c": 4.3}, "principal_conductivities_W_per_m_K": [3.4, 4.4, 4.9], "isotopically_pure_conductivity_W_per_m_K": 4.3, "conductivity_in_100_nm_grains_W_per_m_K": 2.3, "conductivity_by_axis_within_one_100_nm_grain_W_per_m_K": {"a": 2.2, "b": 2.4, "c": 2.4}, "frequency_below_which_heat_is_carried_in_100_nm_grains_cm-1": {"50%": 36, "90%": 63}, "percent_of_heat_by_the_lowest_three_branches_in_100_nm_grains": 77, "lattice_thermal_diffusivity_mm2_per_s": 3.3, "isochoric_heat_capacity_MJ_per_m3_K": 1.28, "heat_carriers": {"median_free_path_nm": 79, "median_speed_km_per_s": 1.7, "median_lifetime_ps": 41, "percent_of_heat_capacity_that_carries_half_the_heat": 1.3}, "frequency_below_which_heat_is_carried_cm-1": {"50%": 29, "90%": 54}, "percent_of_heat_by_frequency_cm-1": {"0 to 10": 5, "10 to 20": 21, "20 to 30": 25, "30 to 40": 22, "40 to 50": 14, "50 to 60": 6, "60 to 70": 3, "over 70": 4}, "percent_of_heat_by_branch": {"1": 31, "2": 29, "3": 27, "4": 4, "5": 3, "6": 2, "7 to 21": 5}, "modes_that_carry_the_most_heat": [{"branch": 3, "at": "q = (0, 1/13, 0)", "equivalent_wavevectors": 2, "frequency_cm-1": 15, "speed_km_per_s": 3.2, "lifetime_ps": 190, "percent_of_heat": 2.0}, {"branch": 3, "at": "q = (1/13, 0, 0)", "equivalent_wavevectors": 2, "frequency_cm-1": 15, "speed_km_per_s": 3.3, "lifetime_ps": 160, "percent_of_heat": 1.8}, {"branch": 1, "at": "q = (0, 1/13, 0)", "equivalent_wavevectors": 2, "frequency_cm-1": 8, "speed_km_per_s": 2.2, "lifetime_ps": 280, "percent_of_heat": 1.4}, {"branch": 3, "at": "q = (0, 0, 1/9)", "equivalent_wavevectors": 2, "frequency_cm-1": 18, "speed_km_per_s": 3.1, "lifetime_ps": 120, "percent_of_heat": 1.3}, {"branch": 1, "at": "q = (1/13, 0, 0)", "equivalent_wavevectors": 2, "frequency_cm-1": 7, "speed_km_per_s": 2.0, "lifetime_ps": 270, "percent_of_heat": 1.1}, {"branch": 3, "at": "q = (1/13, 0, 1/9)", "equivalent_wavevectors": 2, "frequency_cm-1": 21, "speed_km_per_s": 3.4, "lifetime_ps": 76, "percent_of_heat": 1.0}, {"branch": 3, "at": "q = (1/13, 1/13, 1/9)", "equivalent_wavevectors": 2, "frequency_cm-1": 22, "speed_km_per_s": 3.5, "lifetime_ps": 69, "percent_of_heat": 0.9}, {"branch": 2, "at": "q = (0, 1/13, 0)", "equivalent_wavevectors": 2, "frequency_cm-1": 11, "speed_km_per_s": 2.2, "lifetime_ps": 180, "percent_of_heat": 0.9}], "heat_capacity_weighted_anharmonic_linewidth_percent_of_frequency": 1.5, "cubic_forces_at_classical_thermal_displacements_percent_of_harmonic": 21, "four_phonon_percent_of_heat_carrying_phonons_scattering": 12, "tunnelling_percent_of_conductivity": 1}, "ground_state": {"method": "r²SCAN+rVV10", "program": "dft", "energy_above_hull_meV_per_atom": 42, "magnetic_order": "none"}, "notes_on_the_results": {"notes": ["The direction of the lowest principal value lies 38° from the normal to b and c.", "The conductivity would be 14% higher without four-phonon scattering, and 1% lower in the relaxation-time approximation.", "Our own correction for the longest sound waves, which phono3py's mesh samples poorly, gives 10% of the conductivity.", "By the fitted force constants, the lowest optical mode at Γ is 55 cm⁻¹, with 50% of its kinetic energy on Te (18% on Te3 and 16% on Te2), 36% on In (24% on In1 and 12% on In2) and 10% on Zn; and the lowest mode of the waves that double the cell, at q = (1/2, 1/2, 1/2), is 27 cm⁻¹, with 55% of its kinetic energy on Te (23% on Te1 and 23% on Te3) and 38% on In (25% on In2 and 13% on In1). Under 40 cm⁻¹ the fit can be off by tens of cm⁻¹, and can hide a weak instability. A mode can be low because its atoms are heavy, so these shares needn't show which atom is held most loosely.", "A separate calculation of its harmonic spectrum, by frozen waves, found no imaginary mode at its own wavevectors."]}, "run_times": {"this_property": ["Drawing of randomly displaced supercells: 2 s on 4 vCPUs (AMD EPYC).", "r²SCAN+rVV10 single point, 214 runs: from 5 s to 23 s (both of those: 28 atoms, 9 k-points) on 16 vCPUs, summing to 37 min.", "r²SCAN+rVV10 single point, 86 runs (21 atoms): from 17 s (9 k-points) to 27 s (12 k-points) on 4 vCPUs, summing to 32 min.", "r²SCAN DFPT permittivity and Born charges with their ground state (7 atoms, 150 k-points, 448-point k-mesh for the density and further k-points of its own for the field's response): 2.1 min on 16 vCPUs (AMD EPYC).", "phono3py and FourPhonon, phonon Boltzmann transport with three-phonon scattering and randomly sampled four-phonon processes, after a fit of force constants to given forces (7 atoms, 1,521 three-phonon q-points): 13 min on 16 vCPUs (AMD EPYC).", "Together these used 16 vCPU-hours."]}}